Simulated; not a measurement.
{"formula": "Sc6RuAl", "space_group": "I4/mmm", "property": "relaxed structure and formation energy", "method": {"name": "r²SCAN", "program": "dft", "known_error": "On alloys and other crystals with few anions or none in our tests, it missed measured formation enthalpies by 0.05 eV per atom and volumes by 1.5% on average. Its competing phases and elements may have used any of our builds. Put on one zero, their energies agreed within 0.13 meV per atom in nine of ten, but about one magnetic run in fifty ended in another state."}, "notes": ["A learned potential took the relaxation's first steps, and DFT finished it. No distortion of lower symmetry was looked for, except any that an order of spins or orbitals brings, so the crystal may be unstable against one.", "The hull is built from a list of measured and predicted phases of these elements, in the same method. Most of those were relaxed by a learned potential and then loosely by DFT, which in a few left the potential's cell as it was.", "In our tests the cohesive energies of 22 transition metals missed by 0.4 eV per atom on average, and a compound carries its elements' errors in proportion.", "The states at the Fermi level are averaged over about 0.1 eV.", "A label such as Sc1 counts that element's sites, in the structure's order.", "The formation energy is relative to hcp Sc (ferromagnetic in r²SCAN, unlike the real metal; the moments lower that metal by about 40 meV per Sc atom), hcp Ru and fcc Al.", "Our list of phases has no other structure of this formula, so none was compared.", "r²SCAN can give a metal moments that are too large, or that the real one lacks, and can choose the wrong order."], "caution": "Some of these results are doubtful; see the notes after them.", "structure": {"cell": {"a": 4.613, "c": 16.212}, "sites": [["Sc", "4e", 0, 0, 0.2518], ["Sc", "8g", 0, 0.5, 0.1016], ["Ru", "2a", 0, 0, 0], ["Al", "2b", 0, 0, 0.5]], "relaxed_in": "r²SCAN", "before_relaxation": {"source": "a calculated one from the Alexandria database", "space_group": "I4/mmm", "cell": {"a": 4.591, "c": 16.216}, "sites": [["Sc", "4e", 0, 0, 0.2527], ["Sc", "8g", 0, 0.5, 0.1031], ["Ru", "2a", 0, 0, 0], ["Al", "2b", 0, 0, 0.5]]}}, "values": {"formation_energy_eV_per_atom": -0.251, "energy_above_hull_meV_per_atom": 89, "cohesive_energy_eV_per_atom": 4.51, "band_gap_eV": 0.0, "states_at_fermi_level_per_eV_per_atom": 0.5, "unenhanced_sommerfeld_coefficient_mJ_per_K2_per_mol_of_atoms": 1.17, "density_g_per_cm3": 3.83, "volume_Å3_per_atom": 21.56, "magnetic_order": "antiferromagnetic", "kind_of_order_is_decided_in_this_method": false, "net_moment_μB_per_formula_unit": 0.0, "dimensions_of_bonding": 3, "is_polar": false, "nearest_neighbours_Å": {"Sc–Al": 2.83, "Sc–Ru": 2.83, "Sc–Sc": 3.26}, "neighbours": {"Sc1": "12 Sc (4 at 3.26, 4 at 3.31 and 4 at 3.35 Å) [cuboctahedron]", "Sc2": "2 Ru at 2.83 Å, 2 Al at 2.83 Å and 9 Sc at 3.26 to 3.35 Å", "Ru": "8 Sc at 2.83 Å and 4 Al at 3.26 Å", "Al": "8 Sc at 2.83 Å and 4 Ru at 3.26 Å [distorted cuboctahedron]"}, "lowest_mixture_of_other_formulas": [{"formula": "Sc3Al", "space_group": "P6_3/mmc", "share_of_atoms": 0.5, "formation_energy_eV_per_atom": -0.295, "structure_is_from": "the Materials Project"}, {"formula": "Sc11Ru4", "space_group": "Fm-3m", "share_of_atoms": 0.469, "formation_energy_eV_per_atom": -0.411, "structure_is_from": "the Materials Project"}, {"formula": "Sc", "share_of_atoms": 0.031}], "energy_above_that_mixture_meV_per_atom": 89}, "notes_on_the_results": {"notes": ["The magnetic order is undecided, since the lowest states are too close to rank with confidence.", "In its magnetic order, a distortion shifts atoms by up to 0.05 Å, which is averaged out in the structure that is given."]}, "run_times": {"relaxation_and_ground_state": ["The learned potential PET-MAD, first guess at the structure, which DFT may not use (8 atoms): 13 s on 4 vCPUs (AMD EPYC).", "r²SCAN single point, 7 runs (8 atoms): from 7 s (243 k-points, light settings) to 39 s (576 k-points, spin-polarised) on 4 vCPUs, summing to 2.5 min.", "r²SCAN single point, 10 runs (spin-polarised): from 18 s (16 atoms, 144 k-points, light settings) to 74 s (32 atoms, 108 k-points, light settings) on 16 vCPUs, summing to 8.1 min.", "r²SCAN relaxation, 4 runs (spin-polarised): from 13 s (8 atoms, 243 k-points, 5 steps) to 2.5 min (32 atoms, 72 k-points, 6 steps) on 16 vCPUs (Intel Xeon), summing to 4.5 min.", "r²SCAN single point (8 atoms, 243 k-points, spin-polarised, light settings): 69 s on 4 vCPUs (AMD EPYC).", "r²SCAN single point (16 atoms, 144 k-points, spin-polarised, light settings): 54 s on 16 vCPUs (Intel Xeon).", "r²SCAN single point with band energies (32 atoms, 144 k-points, bands at 82 k-points, spin-polarised): 3.8 min on 16 vCPUs (Intel Xeon).", "Together these used 4.9 vCPU-hours."]}}